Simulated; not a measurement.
{"formula": "C8H10N4", "space_group": "P2_1/c", "property": "relaxed structure and formation energy", "method": {"name": "r²SCAN+rVV10", "program": "dft", "known_error": "On molecular and organic crystals with hydrogen in our tests, none with a Hubbard U, it put 14 formation energies 0.1 eV per atom below their measured enthalpies, and made volumes 5% too small, on average. Its competing phases and elements may have used any of our builds. Put on one zero, their energies agreed within 0.13 meV per atom in nine of ten, but about one magnetic run in fifty ended in another state."}, "notes": ["The hull is built from a list of measured and predicted phases of these elements, in the same method. Most of those were relaxed by a learned potential and then loosely by DFT, which in a few left the potential's cell as it was.", "The formation energy leaves out zero-point energy, which matters with so much hydrogen, and in our tests those of compounds rich in N–H bonds lay 0.06 to 0.19 eV per atom below their measured enthalpies.", "The cohesive energy is relative to free atoms, and not to free molecules.", "An organic compound can lie far above the hull and still keep, since its bonds change only over high barriers.", "The groups are judged by their atoms' distances, and leave out bonds to metals.", "A label such as C1 counts that element's sites, in the structure's order.", "The formation energy is relative to graphite, H₂ molecules and N₂ molecules.", "Our list of phases has no other structure of this formula, so none was compared.", "In a crystal of molecules, the gap in r²SCAN+rVV10 was typically 35 to 45% narrower than by G₀W₀ in our tests."], "values": {"formation_energy_eV_per_atom": -0.094, "energy_above_hull_meV_per_atom": 131, "cohesive_energy_eV_per_atom": 4.83, "band_gap_eV": 3.07, "gap_is_direct": false, "least_direct_gap_eV": 3.14, "density_g_per_cm3": 1.51, "volume_Å3_per_atom": 8.09, "magnetic_order": "none", "covalent_groups_of_non_metals_per_formula_unit": {"C8H10N4": 1}, "dimensions_of_bonding": 0, "is_polar": false, "nearest_neighbours_Å": {"H–N": 1.01, "C–H": 1.08, "C–N": 1.3, "C–C": 1.39}, "neighbours": {"C1 and C3": "1 H at 1.08 Å and 2 C at 1.39 to 1.40 Å (C–C–C 121°)", "C2": "3 C (2 at 1.40 and 1 at 1.49 Å)", "C4": "2 N at 1.30 and 1.35 Å (120° apart) and 1 C at 1.49 Å", "H1": "1 N at 1.01 Å, facing 1 N at 2.26 Å (N–H···N 153°)", "H2 and H4": "1 C at 1.08 Å", "H3": "1 N at 1.03 Å, facing 1 N at 1.93 Å (N–H···N 175°)", "H5": "1 N at 1.02 Å, facing 1 N at 2.87 Å (N–H···N 141°, beyond van der Waals contact)", "N1": "2 H at 1.01 and 1.03 Å (115° apart) and 1 C at 1.35 Å", "N2": "1 H at 1.02 Å and 1 C at 1.30 Å"}, "lowest_mixture_of_other_formulas": [{"formula": "NH3", "space_group": "P2_13", "share_of_atoms": 0.545, "formation_energy_eV_per_atom": -0.365, "structure_is_from": "the Materials Project"}, {"formula": "C", "share_of_atoms": 0.341}, {"formula": "C3H6N6", "space_group": "P2_1/c", "share_of_atoms": 0.114, "formation_energy_eV_per_atom": -0.23}], "energy_above_that_mixture_meV_per_atom": 131}, "measured": ["Measured at 293 K: a = 5.057 Å, b = 7.965 Å, c = 9.723 Å and β = 100.70° (Acta Crystallographica C, 2001; COD 2012286). The relaxed volume is 7.5% smaller. In the measured cell, the relaxed fractional coordinates put every atom but H within 0.09 Å of its measured place, and every H within 0.23 Å. A measured place of H is often rough, above all where it was found with X-rays, which hardly see H and put it too near the atom that it is bonded to.", "Measured: volume 9.41 Å³/atom (293 K, diffraction).", "Measured: volume 8.75 Å³/atom (293 K, diffraction)."], "structure": {"cell": {"a": 4.96, "b": 7.568, "c": 9.628, "beta": 100.12}, "sites": [["C", "4e", 0.0718, 0.1186, 0.4035], ["C", "4e", 0.1553, 0.5089, 0.1371], ["C", "4e", 0.2254, 0.1096, 0.5382], ["C", "4e", 0.317, 0.5166, 0.2828], ["H", "4e", -0.0177, 0.5918, 0.3638], ["H", "4e", 0.1285, 0.2144, 0.3304], ["H", "4e", 0.2804, 0.5791, 0.486], ["H", "4e", 0.397, 0.1992, 0.5664], ["H", "4e", 0.3628, 0.5866, 0.7687], ["N", "4e", 0.1896, 0.5908, 0.3817], ["N", "4e", 0.4329, 0.5399, 0.6826]], "relaxed_in": "r²SCAN+rVV10", "before_relaxation": {"source": "a measured one from the Crystallography Open Database", "space_group": "P2_1/c", "cell": {"a": 5.057, "b": 7.965, "c": 9.723, "beta": 100.7}, "sites": [["C", "4e", 0.0593, 0.1184, 0.4068], ["C", "4e", 0.1526, 0.5079, 0.1362], ["C", "4e", 0.2104, 0.111, 0.5409], ["C", "4e", 0.3152, 0.5146, 0.2815], ["H", "4e", 0.016, 0.589, 0.366], ["H", "4e", 0.102, 0.204, 0.3451], ["H", "4e", 0.272, 0.571, 0.474], ["H", "4e", 0.354, 0.193, 0.5682], ["H", "4e", 0.382, 0.581, 0.76], ["N", "4e", 0.1927, 0.5835, 0.3799], ["N", "4e", 0.4417, 0.538, 0.6843]]}}, "notes_on_the_results": {"notes": ["DFT reaches this structure both by itself and after a learned potential has taken the relaxation's first steps. No distortion of lower symmetry was looked for, except any that an order of spins or orbitals brings, so the crystal may be unstable against one.", "Its volume ends 8% smaller than in the measured structure from which it began. The calculation leaves out thermal and zero-point expansion.", "The strongest bonds, judged by their lengths, form separate C₈H₁₀N₄ groups, and the shortest contact between those is H–N at 1.93 Å. Between atoms other than H it is N–N at 2.96 Å.", "No moments survive from a start with parallel spins.", "The band gap is indirect, from the zone-boundary point k = (0.5, 0, 0) to a point near k = (0.37, 0, −0.44). The least direct gap lies at a point near k = (0.44, 0, −0.6). Here k is in the reciprocal axes of the conventional cell."]}, "run_times": {"relaxation_and_ground_state": ["The learned potential PET-MAD, first guess at the structure, which DFT may not use (44 atoms): 31 s on 4 vCPUs (AMD EPYC).", "r²SCAN+rVV10 single point, 2 runs (44 atoms, spin-polarised): 8 s (24 k-points) and 9 s (30 k-points) on 16 vCPUs (AMD EPYC).", "r²SCAN+rVV10 relaxation, 5 runs (44 atoms): from 8 s (30 k-points, 2 steps) to 17 s (24 k-points, 15 steps) on 16 vCPUs (AMD EPYC), summing to 58 s.", "r²SCAN+rVV10 single point with band energies, 3 runs (44 atoms, 30 k-points): from 8 s (bands at 37 k-points) to 12 s (bands at 77 k-points) on 16 vCPUs (AMD EPYC), summing to 30 s.", "Together these used 30 vCPU-minutes."]}}